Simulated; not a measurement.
{"formula": "SrPd5Bi2", "space_group": "Immm", "property": "electric field gradients and quadrupole couplings", "method": {"name": "r²SCAN", "program": "our DFT code", "known_error": "In our tests on 74 crystals, 83 quadrupole couplings of various elements lay typically 10% from the measured ones, and within 25% four times in five, though small ones can be far off."}, "notes": ["The gradients are for atoms at rest. Vzz is the tensor's principal value of largest size. A coupling is the size of eQVzz/h, for the isotope's tabulated quadrupole moment Q (Stone, IAEA, INDC(NDS)-0833, 2021, and for Bi arXiv:2503.19488). A site's number counts its element's sites in the structure's order. The gradients are calculated with harder PAW data than usual, which can change the gradients at elements other than Bi by about a tenth.", "Spin–orbit coupling is left out, which can move the gradients at and beside Bi. In our tests it moved some heavy elements' by next to nothing, and Bi's in Bi₂Se₃ by over half."], "caution": "Some of these results are doubtful; see the notes after them.", "values": {"sites": {"Sr": {"Vzz_1e21_V_per_m2": 4.63, "asymmetry": 0.07, "isotope": "87Sr", "quadrupole_coupling_size_MHz": 34.1, "highest_NQR_line_MHz": 5.69}, "Pd1": {"Vzz_1e21_V_per_m2": 2.32, "asymmetry": 0.93, "isotope": "105Pd", "quadrupole_coupling_size_MHz": 37.1, "highest_NQR_line_MHz": 9.92}, "Pd2": {"Vzz_1e21_V_per_m2": -3.46, "asymmetry": 0.35, "isotope": "105Pd", "quadrupole_coupling_size_MHz": 55.2, "highest_NQR_line_MHz": 16.2}, "Bi": {"Vzz_1e21_V_per_m2": -38.9, "asymmetry": 0.9, "Vzz_axis": "along c (towards a neighbouring Pd)", "isotope": "209Bi", "quadrupole_coupling_size_MHz": 396, "highest_NQR_line_MHz": 61.5}}}, "structure": {"cell": {"a": 4.23, "b": 7.084, "c": 11.426}, "sites": [["Sr", "2a", 0, 0, 0], ["Pd", "2d", 0.5, 0, 0.5], ["Pd", "8l", 0, 0.1939, 0.3778], ["Bi", "4j", 0.5, 0, 0.2623]], "relaxed_in": "r²SCAN", "starting_structure": "a calculated one from the Alexandria database"}, "ground_state": {"method": "r²SCAN", "program": "our DFT code", "energy_above_hull_meV_per_atom": 70, "magnetic_order": "none"}, "notes_on_the_results": {"notes": ["By Löwdin's projections, Bi's p orbital along the axis of Vzz holds 1.19 electrons, and the two across it 1.04 each on average. These counts move charge from anions to cations, so they compare only between sites with like neighbours, and to about 0.03 electron. In our tests an imbalance of under 0.2 electron followed the gradient poorly.", "The gradient at Pd1 and Pd2 is what is left of large parts that cancel. In our repeats of gradients over 0.3 × 10²¹ V/m² that passed our other checks, our DFT code's and VASP's sizes differed by over a quarter at 3 of 36 sites of Pd and 12 of 55 of Pt.", "At Sr, Pd1 and Pd2, a coarser mesh of k-points may change the gradient by up to a quarter, or by 0.04 × 10²¹ V/m² where it is small.", "Where the asymmetry is near 1, Vzz's sign and axis say little."]}, "run_times": {"this_property": ["Our DFT code, r²SCAN single point with electric field gradients, 2 runs (8 atoms, 800 eV cutoff): 36 s (1,080 k-points) and 54 s (2,400 k-points) on 16 vCPUs (AMD EPYC).", "Our DFT code, r²SCAN single point (8 atoms, 540 k-points): 34 s on 4 vCPUs (AMD EPYC).", "Together these used 26 vCPU-minutes."]}}